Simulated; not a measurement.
{"formula": "Pb3Zn3V2TeO14", "space_group": "P321", "property": "spin–orbit splittings at the band edges", "method": {"name": "r²SCAN with spin–orbit coupling", "program": "dft", "known_error": "In our tests on 11 semiconductors with no atom heavier than tellurium, r²SCAN's split-off energies were typically 5% under the measured ones (in Carrier and Wei, arXiv:cond-mat/0403409), while its gaps are usually too narrow, and its spin splittings have had only one test against measurement (Sakano et al., arXiv:1205.3005)."}, "notes": ["The bands, and so the gap, were made self-consistent with spin–orbit coupling, with no atom moved.", "Coordinates of k are in the reciprocal axes of the conventional cell.", "The remaining notes are on the crystal's structure and ground state.", "In our tests on thirteen oxides of pentavalent V, the gap in r²SCAN was from 13% narrower than the measured one to 30% wider, and more often wider.", "With spin–orbit coupling a gap in r²SCAN is usually too narrow, so it needn't be nearer the real one than the gap without."], "structure": {"cell": {"a": 8.637, "c": 5.189}, "sites": [["Pb", "3e", 0.393, 0, 0], ["Zn", "3f", 0.7572, 0, 0.5], ["V", "2d", "1/3", "2/3", 0.5492], ["Te", "1a", 0, 0, 0], ["O", "2d", "1/3", "2/3", 0.2263], ["O", "6g", 0.0873, 0.2101, 0.2131], ["O", "6g", 0.1917, 0.7355, 0.6714]], "relaxed_in": "r²SCAN", "starting_structure": "a measured one from the Crystallography Open Database"}, "values": {"r²SCAN_gap_without_the_coupling_eV": 3.49, "r²SCAN_gap_with_the_coupling_eV": 3.24, "valence_top_at": "near k = (0, 0, 0.04)", "conduction_bottom_at": "near k = (0.01, 0, 0.5)", "valence_spin_splitting_meV": 16, "valence_spin_splitting_coefficient_α_eV_Å": 0.16, "conduction_spin_splitting_meV": 2, "conduction_spin_splitting_coefficient_α_eV_Å": 0.11}, "measured": ["Measured: band gap 3.68 eV (trigonal)."], "ground_state": {"method": "r²SCAN", "program": "dft", "energy_above_hull_meV_per_atom": 0, "magnetic_order": "none"}, "notes_on_the_results": {"notes": ["Without the coupling, the conduction edge at A has three levels within 215 meV. With it, the second pair of levels there lies 369 meV higher than the first, and the third 498 meV higher. The closest fit to one threefold level has a split-off energy of 390 meV. That doesn't count as a value, since without the coupling another level lies 379 meV higher, and the coupling here may be strong enough to mingle the two.", "Without the coupling, the valence edge isn't a threefold level that lies clear of the other bands, so it gets no split-off energy.", "Spins at the valence edge: the band's two branches lie 16 meV apart. The edge lies 0.050 Å⁻¹ from Γ, where time reversal makes them meet, and 2.5 meV higher than the band there. Near Γ they part by 2αk, with a linear coefficient α of 0.16 eV Å along [0 0 1] and next to nothing across it. The spins keep mostly to one axis, along [0 0 1]. Their component along it makes up 100% of their squared length, with each direction of k weighted by its splitting squared. Rashba's pattern makes up 0% of the spins' squared length, with the same weights.", "Spins at the conduction edge: the band's two branches lie 2.0 meV apart. The edge lies 0.009 Å⁻¹ from A, where time reversal makes them meet, and under 1 meV lower than the band there. Near A they part by 2αk, with a linear coefficient α of 0.11 eV Å across [0 0 1] and 0.07 along it. The spins point towards the point or away from it, in a radial pattern. Their component along any one axis makes up at most 45% of their squared length, with each direction of k weighted by its splitting squared. Rashba's pattern makes up 0% of the spins' squared length, with the same weights."]}, "run_times": {"this_property": ["r²SCAN+SOC single point with band energies (23 atoms, 36 k-points, with a search for the band edges over many further k-points): 66 s on 16 vCPUs (AMD EPYC)."]}}